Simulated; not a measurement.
{"formula": "Th6Si2PTe3", "space_group": "C2/m", "property": "electric field gradients and quadrupole couplings", "method": {"name": "r²SCAN+rVV10", "program": "dft", "known_error": "In our tests on 74 crystals, 83 quadrupole couplings of various elements lay typically 10% from the measured ones, and within 25% four times in five, though small ones can be far off."}, "notes": ["The gradients are for atoms at rest. Vzz is the tensor's principal value of largest size. A coupling is the size of eQVzz/h, for the isotope's tabulated quadrupole moment Q (Stone, IAEA, INDC(NDS)-0833, 2021). A site's number counts its element's sites in the structure's order.", "Spin–orbit coupling is left out, which can move the gradients at and beside Th and Te. In our tests it moved some heavy elements' by next to nothing, and Bi's in Bi₂Se₃ by over half.", "We haven't compared a gradient at Th1, Th2 and Th3 with measurement, so the known error doesn't cover it."], "caution": "Some of these results are doubtful; see the notes after them.", "structure": {"cell": {"a": 19.228, "b": 4.281, "c": 8.851, "beta": 106.42}, "sites": [["Th", "4i", 0.1559, 0, 0.1025], ["Th", "4i", 0.1761, 0, 0.5612], ["Th", "4i", 0.4924, 0, 0.7772], ["Si", "4i", 0.3347, 0, 0.6689], ["P", "2a", 0, 0, 0], ["Te", "2c", 0, 0, 0.5], ["Te", "4i", 0.3322, 0, 0.1672]], "relaxed_in": "r²SCAN+rVV10", "starting_structure": "a calculated one from the Alexandria database"}, "values": {"sites": {"Th1": {"Vzz_1e21_V_per_m2": 4.5, "asymmetry": 0.86, "Vzz_axis": "at 37° to its shortest bond (to P)", "isotope": "229Th", "quadrupole_coupling_size_MHz": 338, "highest_NQR_line_MHz": 91.5}, "Th2": {"Vzz_1e21_V_per_m2": 4.41, "asymmetry": 0.27, "Vzz_axis": "at 62° to its shortest bond (to Si)", "isotope": "229Th", "quadrupole_coupling_size_MHz": 331, "highest_NQR_line_MHz": 98.0}, "Th3": {"Vzz_1e21_V_per_m2": -4.58, "asymmetry": 0.66, "Vzz_axis": "towards a neighbouring Si", "isotope": "229Th", "quadrupole_coupling_size_MHz": 344, "highest_NQR_line_MHz": 96.3}, "Si": {"Vzz_1e21_V_per_m2": 0.85, "asymmetry": 0.04}, "P": {"Vzz_1e21_V_per_m2": 0.92, "asymmetry": 0.44}, "Te1": {"Vzz_1e21_V_per_m2": 2.33, "asymmetry": 0.21}, "Te2": {"Vzz_1e21_V_per_m2": 1.5, "asymmetry": 0.49}}}, "ground_state": {"method": "r²SCAN+rVV10", "program": "dft", "energy_above_hull_meV_per_atom": 1, "magnetic_order": "none"}, "notes_on_the_results": {"notes": ["At Si, P, Te1 and Te2, a coarser mesh of k-points may change the gradient by up to a quarter, or by 0.04 × 10²¹ V/m² where it is small.", "Where the asymmetry is near 1, Vzz's sign and axis say little."]}, "run_times": {"this_property": ["r²SCAN+rVV10 single point with electric field gradients, 2 runs (12 atoms): 36 s (288 k-points) and 81 s (600 k-points) on 16 vCPUs (Intel Xeon)."]}}